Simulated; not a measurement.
{"formula": "CaWO4", "space_group": "I4_1/a", "property": "the phonon spectrum, its stability, and the vibrational entropy and zero-point energy", "method": {"name": "harmonic phonons, starting from the crystal as relaxed in r²SCAN", "program": "dft", "settings": {"functional": "PBEsol"}, "run_in": "PBEsol", "as_run": ["The crystal was first relaxed again in that method, from 12.98 to 12.79 Å³ per atom.", "The LO–TO splitting is from Born charges and ε∞ found by perturbation theory with PBEsol."], "by_quantity": ["standard entropy: PBEsol, harmonic, at 298 K, on the crystal relaxed again in that", "heat capacity: PBEsol, harmonic, at constant volume, at 298 K, on the crystal relaxed again in that", "highest phonon at Γ without LO–TO splitting: PBEsol, harmonic, on the crystal relaxed again in that"], "in_general": "Force constants come from frozen waves, after relaxing the crystal again if the functional is another, and the LO–TO splitting from Born charges. Anharmonicity is left out, so a structure that heat keeps stable can have imaginary modes. Soft modes depend strongly on the cell, and therefore on the functional. Nine in ten simple crystals' entropies lie within 6% of measured ones (76 tests; CRC Handbook; Robie and Hemingway, 1995). The DFT code gives the forces and Born charges. Our own scripts find the force constants and frequencies at the calculated wavevectors. phonopy interpolates between them, and the scripts sum over its modes."}, "notes": ["Harmonic phonons with PBEsol, by frozen waves at 4 distinct wavevectors, interpolated by phonopy from a superlattice that is at least 10 Å across. The crystal was first relaxed again in that method, from 12.98 to 12.79 Å³ per atom. The LO–TO splitting is from Born charges and ε∞ found by perturbation theory with PBEsol.", "Dispersion: every mode's frequency in cm⁻¹ along three lines from Γ, in the reciprocal axes of the conventional cell, up to the wave that doubles the primitive cell. A point with * is interpolated. At ζ = 0 the modes have the field of a long wave along that line."], "structure": {"origin_choice": 2, "cell": {"a": 5.241, "c": 11.345}, "sites": [["Ca", "4a", 0, 0.25, 0.125], ["W", "4b", 0, 0.25, 0.625], ["O", "16f", 0.1539, 0.0086, 0.7109]], "relaxed_in": "r²SCAN", "starting_structure": "a measured one from the Crystallography Open Database"}, "values": {"has_no_imaginary_phonon_by_PBEsol": true, "lowest_optical_phonon_at_Γ_(negative_if_imaginary)_by_PBEsol_in_cm⁻¹": 77, "highest_phonon_at_Γ_without_the_LO_shift_by_PBEsol_in_cm⁻¹": 906, "lowest_phonon_among_the_waves_that_double_the_cell_(negative_if_imaginary)_by_PBEsol_in_cm⁻¹": 45, "most_imaginary_phonon_(negative_or_0_if_there_is_none)_by_PBEsol_in_cm⁻¹": 0, "top_of_the_phonon_spectrum_by_PBEsol_in_cm⁻¹": 911, "mean_phonon_frequency_by_PBEsol_in_cm⁻¹": 366, "ratio_of_the_lowest_phonon_gap's_upper_edge_to_its_lower_(1_if_there_is_no_gap)_by_PBEsol": 1.12, "zero-point_energy_by_PBEsol_in_meV_per_atom": 68.0, "vibrational_entropy_at_298_K_by_PBEsol_in_J/(K·mol_of_atoms)": 21.7, "harmonic_heat_capacity_at_298_K_by_PBEsol_in_J/(K·mol_of_atoms)": 18.9}, "notes_on_the_results": {"notes": ["Structure in PBEsol: {\"group\": \"I4_1/a\", \"origin\": 2, \"cell\": {\"a\": 5.223, \"c\": 11.255}, \"sites\": [[\"Ca\", \"4a\", 0, 0.25, 0.125], [\"W\", \"4b\", 0, 0.25, 0.625], [\"O\", \"16f\", 0.1559, 0.0083, 0.712]]} Neighbours: Ca has 8 O (4 at 2.42 and 4 at 2.45 Å) [CaO₈ triangular dodecahedron]. W has 4 O at 1.79 Å [WO₄ tetrahedron, angles 107 to 114°]. O has 1 W at 1.79 Å and 2 Ca at 2.42 and 2.45 Å. The shortest Ca–W distance is 3.69 Å, Ca–Ca 3.84 Å and W–W 3.84 Å.", "Stability: no mode is imaginary at the wavevectors that were calculated, and the interpolation finds none between them, though it can miss a weak instability to a uniform strain.", "At Γ the optical modes are at 77, 115 (×2), 134 (×2), 170, 189 (×2), 195 (×2), 210, 217, 228, 259, 272 (×2), 296 (×2), 322, 323, 390, 395 (×2), 423, 431, 772, 781 (×2), 788 (×2), 825, 899 and 906 cm⁻¹. That is without the field of a longitudinal wave, which raises no mode above the highest. The whole spectrum's top is 911 cm⁻¹.", "On the zone's boundary, where a wave doubles the cell, the lowest mode at each point is 45 cm⁻¹ at q = (1/2, 0, 1/2), 50 cm⁻¹ at q = (0, 0, 1) and 72 cm⁻¹ at q = (1/2, 1/2, 0). The softest has 74% of its kinetic energy on W and 20% on O. O moves furthest. Here q is in the reciprocal axes of the conventional cell.", "Branches, with each element's share of their kinetic energy: 6 from 0 to 120 cm⁻¹ (76% W, 19% O); 22 from 134 to 439 cm⁻¹ (71% O, 26% Ca); 6 from 767 to 885 cm⁻¹ (89% O, 11% W); 2 from 899 to 911 cm⁻¹ (99% O). The widest gap between them spans 328 cm⁻¹. The lowest gap runs from 120 to 134 cm⁻¹, and the frequency of its upper edge is 1.12 times that of its lower edge.", "The mean frequency is 366 cm⁻¹. By element it is 200 for Ca, 185 for W and 452 for O. At 298 K the root-mean-square displacement along one axis, averaged over all directions, is 0.089 Å for Ca, 0.083 Å for W and 0.102 Å for O.", "The zero-point energy is 68.0 meV per atom, and the vibrational free energy, with it, is 36 meV per atom at 298 K, −57 at 600 K and −235 at 1000 K. At 298 K the entropy is 21.7 and the heat capacity at constant volume 18.9 J/(K·mol of atoms), which is 76% of 3R. These leave out anharmonicity and thermal expansion.", "Along (ζ, 0, 0), ζ = 0: 0 (×3), 77, 115 (×2), 134, 140, 170, 189 (×2), 195, 210, 217, 228, 244, 259, 272 (×2), 296, 322, 323, 352, 390, 395 (×2), 423, 431, 772, 781, 788 (×2), 825, 885, 899, 906; ζ = 1/2*: 46, 62, 87, 99, 108, 113, 142, 151, 177, 184, 186, 197, 200, 206, 219, 242, 244, 254, 303, 314, 316, 358, 360, 379, 389, 394, 409, 414, 770, 777, 783, 796, 816, 878, 899, 910; ζ = 1: 50 (×2), 71 (×2), 85 (×2), 148 (×2), 172 (×2), 198 (×2), 202 (×2), 213 (×2), 219 (×2), 334 (×2), 340 (×2), 364 (×2), 395 (×2), 421 (×2), 769 (×2), 801 (×2), 851 (×2), 904 (×2).", "Along (ζ, ζ, 0), ζ = 0: as above; ζ = 1/4*: 47, 49, 79, 98, 106, 113, 146, 160, 166, 181, 185, 186, 220, 221, 229, 244, 245, 277, 288, 296, 302, 342, 374, 378, 382, 394, 406, 424, 777, 784, 786, 796, 808, 874, 900, 910; ζ = 1/2: 72 (×2), 96 (×2), 104 (×2), 157 (×2), 181 (×2), 188 (×2), 203 (×2), 222 (×2), 267 (×2), 304 (×2), 337 (×2), 373 (×2), 380 (×2), 406 (×2), 778 (×2), 793 (×2), 835 (×2), 908 (×2).", "Along (0, 0, ζ), ζ = 0: 0 (×3), 77, 115 (×2), 134 (×2), 171, 189 (×2), 195 (×2), 210, 217, 259, 272 (×2), 296 (×2), 309, 322, 323, 390, 395 (×2), 431, 439, 781 (×2), 788 (×2), 825, 878, 899, 906; ζ = 1/2*: 31 (×2), 54, 77, 100 (×2), 142 (×2), 168, 179 (×2), 204 (×2), 215, 217, 233 (×2), 242, 317, 326 (×2), 333, 340, 379, 395 (×2), 427, 432, 773 (×2), 796 (×2), 833, 869, 902, 905; ζ = 1: 50 (×2), 71 (×2), 85 (×2), 148 (×2), 172 (×2), 198 (×2), 202 (×2), 213 (×2), 219 (×2), 334 (×2), 340 (×2), 364 (×2), 395 (×2), 421 (×2), 769 (×2), 801 (×2), 851 (×2), 904 (×2)."]}, "run_times": {"this_calculation": ["PBEsol single point, 45 runs: from 2 s (12 atoms, 75 k-points) to 35 s (24 atoms, 36 k-points) on 4 vCPUs (Intel Xeon), summing to 13 min.", "PBEsol relaxation (12 atoms, 75 k-points, 5 steps): 23 s on 4 vCPUs (Intel Xeon).", "PBEsol single point with band energies, 2 runs (12 atoms, 75 k-points): 3 s (bands at 3 k-points) and 7 s (bands at 80 k-points) on 4 vCPUs (Intel Xeon).", "PBEsol DFPT permittivity and Born charges with their ground state (12 atoms, 75 k-points): 2.3 min on 4 vCPUs (Intel Xeon).", "phonopy, phonon spectrum and thermal properties from given force constants (12 atoms): 5 s on 4 vCPUs (AMD EPYC).", "phonopy, phonon dispersion from given force constants (12 atoms): 1 s on 4 vCPUs (AMD EPYC).", "Together these used 66 vCPU-minutes."]}}